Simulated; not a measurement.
{"formula": "Rb2NaCoF6", "space_group": "Immm", "property": "surface energy and band edges", "of": {"face": "(0 0 1)", "terminations": ["half a plane of Rb, with F at 0.17 Å beneath it as cut", "half a plane of Rb, with F at 0.17 Å beneath it as cut"]}, "method": {"name": "r²SCAN+U (U = 2.3 eV on Co) on a slab", "program": "dft"}, "notes": ["The cut leaves half of one plane on each side, and a face that ends in a whole plane can have very different values.", "The cut breaks 34.2 Rb–F (2.95 to 2.99 Å) and 5.7 Na–F (2.27 Å) bonds per nm², for the two new faces together.", "The slab's two sides end in the same planes, but their atoms may lie differently, so its energy and stress are their means, and any pair of numbers has one for each.", "In the slab's middle, the orbitals that have a U started from the crystal's own filling. Near its faces they went on from a thinner slab's, which had started from that too. The free atoms were slightly shaken. The outer ions' other fillings weren't searched, and one may lie lower.", "The slab is bare and stoichiometric. A learned potential (PET-OMat) chose its cut and starting positions, from which r²SCAN+U relaxed it, with its middle held.", "The remaining notes are on the crystal's structure and ground state.", "In our tests on five chlorides and bromides, the gap in r²SCAN with a U was up to 1.5 eV too narrow. We have tested no fluoride, whose gap may be several eV too narrow.", "r²SCAN+U can choose the wrong magnetic order, or give one to a crystal that really has none.", "With a U, an order of the d orbitals can distort a crystal far more than it really does."], "caution": "Some of these results are doubtful; see the notes after them.", "values": {"mean_surface_energy_J_per_m2": null, "ionisation_energy_eV": null, "electron_affinity_eV": null}, "structure": {"cell": {"a": 5.897, "b": 5.955, "c": 8.448}, "sites": [["Rb", "4i", 0, 0, 0.2508], ["Na", "2b", 0, 0.5, 0.5], ["Co", "2d", 0.5, 0, 0.5], ["F", "4j", 0.5, 0, 0.269], ["F", "8n", 0.2262, 0.2697, 0]], "relaxed_in": "r²SCAN+U (U = 2.3 eV on Co)", "starting_structure": "a calculated one from the Materials Project", "slab": {"atoms": 60, "thickness_A": 25.3, "surface_cell": {"a": 5.9, "b": 5.95, "gamma": 90.0}}}, "ground_state": {"method": "r²SCAN+U", "program": "dft", "energy_above_hull_meV_per_atom": 0, "magnetic_order": "antiferromagnetic"}, "notes_on_the_results": {"notes": ["The slab, or the cell that it's set against, may not have kept the crystal's state of spins and orbitals. So its figures are unreliable, and none is given as a value.", "The remaining notes are on the crystal's structure and ground state.", "The crystal's structure is within 0.1 Å of space group Fm-3m.", "The crystal's relaxation began in space group Fm-3m with 10 atoms in the primitive cell, and didn't keep that symmetry."], "on_the_method": {"known_error": "None applies, since it gives no value."}}, "run_times": {"this_property": ["The learned potential PET-OMat, first guess at the structure, which DFT may not use (20 atoms): 12 s on 4 vCPUs (AMD EPYC).", "The learned potential PET-OMat, screening and relaxations of candidate slabs, 4 runs: from 84 s (at most 96 atoms, 1 face) to 13 min (at most 200 atoms, 5 faces) on 16 vCPUs (AMD EPYC), summing to 18 min.", "r²SCAN+U single point, 16 runs (spin-polarised, cell with vacuum): from 28 s (40 atoms, 9 k-points) to 5.2 min (100 atoms, 9 k-points) on 16 vCPUs (AMD EPYC), summing to 23 min.", "r²SCAN+U single point, 3 runs (20 atoms, spin-polarised): from 21 s (54 k-points) to 23 s (48 k-points) on 4 vCPUs (AMD EPYC), summing to 67 s.", "r²SCAN+U relaxation in a fixed cell, 13 runs (spin-polarised): from 40 s (20 atoms, 40 k-points, 6 steps) to 4.8 min (60 atoms, 6 k-points, cell with vacuum, 7 steps) on 16 vCPUs (AMD EPYC), summing to 31 min.", "r²SCAN+U single point with band energies, 5 runs (spin-polarised, cell with vacuum): from 3.2 min (60 atoms, 16 k-points, bands at 38 k-points) to 6.2 min (100 atoms, 9 k-points, bands at 20 k-points) on 16 vCPUs (AMD EPYC), summing to 23 min.", "r²SCAN+U single point with band energies (20 atoms, 24 k-points, bands at 1 k-point, spin-polarised): 17 s on 4 vCPUs (AMD EPYC).", "HSE06 single point with band energies (20 atoms, 24 k-points, bands at 1 k-point, spin-polarised): 23 s on 16 vCPUs (AMD EPYC).", "HSE06 single point, with its SCF unconverged, 3 runs (60 atoms, spin-polarised, cell with vacuum): from 14 min (4 k-points) to 29 min (6 k-points) on 16 vCPUs (AMD EPYC), summing to 57 min.", "HSE06 single point, unfinished, 2 runs (60 atoms, 4 k-points, spin-polarised, cell with vacuum): 5.0 to 20 h each on 16 vCPUs (AMD EPYC).", "HSE06 single point (40 atoms, 9 k-points, spin-polarised, cell with vacuum): 2.2 h on 16 vCPUs (AMD EPYC).", "Together these used 475 vCPU-hours.", "These runs were for 5 cuts of its faces together."]}}